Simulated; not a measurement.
{"formula": "MnFe4Pt15", "space_group": "P4/mmm", "property": "magnetic ground state among collinear orders", "method": {"name": "r²SCAN", "program": "dft", "known_error": "On metals of V to Ni other than oxides and halides in our tests, it told rightly whether a magnet has a net moment or is an antiferromagnet in 82 of 96, made strong magnets' net moments 14% too large on average, and gave moments to 13 of 22 that have no magnetic order. Its competing phases and elements may have used any of our builds. Put on one zero, their energies agreed within 0.13 meV per atom in nine of ten, but about one magnetic run in fifty ended in another state."}, "notes": ["The moments are spins alone, and a site's is that within a sphere whose radius is about 0.4 of its atom's shortest bond.", "A label such as Fe1 counts that element's sites, in the structure's order.", "The values with spin–orbit coupling rest on a further run, with no atom moved and the spins started along c. All the others leave it out.", "r²SCAN puts the magnetic metals Cr, Fe and Co too low in energy beside many of their compounds, so one that has been made can seem unstable, most of all where that element is among its competing phases.", "Plain r²SCAN's moments in the antiferromagnetic metals that we tested were about right where the measured ones are large, but 1 to 2 μB too high where those are about 2 μB or less. Plain r²SCAN also gives moments, small or large, to many metals that have no magnetic order."], "caution": "Some of these results are doubtful; see the notes after them.", "values": {"magnetic_order": "antiferromagnetic", "kind_of_order_is_decided_in_this_method": true, "net_moment_μB_per_formula_unit": 0.0, "site_moments_μB": {"Mn": [4.11, -4.11], "Fe1": [3.61, -3.61], "Fe2": [3.61, -3.61], "Pt3": [0.2, -0.2], "Pt4": [0.15, -0.15], "Pt5": [0.14, -0.14]}, "with_spin_orbit": {"sizes_of_spin_moments_μB": {"Mn": 4.1, "Fe": 3.59, "Pt": {"from": 0.0, "to": 0.19}}}, "without_it_on_the_same_k_points": {"sizes_of_spin_moments_μB": {"Mn": 4.12, "Fe": 3.61, "Pt": {"from": 0.0, "to": 0.19}}}, "list_of_orders": [{"order": "the ground state's order (spins opposed in none of the Mn–Mn pairs at 3.89 Å, 1/5 of the Fe2–Fe2 pairs at 3.89 Å, all of the Fe1–Mn pairs at 3.90 Å and all of the Fe1–Fe2 pairs at 3.91 Å)", "energy_meV_per_magnetic_atom": -8.1}, {"order": "spins opposed in none of the Mn–Mn pairs at 3.89 Å, 1/5 of the Fe2–Fe2 pairs at 3.89 Å, none of the Fe1–Mn pairs at 3.90 Å and none of the Fe1–Fe2 pairs at 3.91 Å", "energy_meV_per_magnetic_atom": -2.2}, {"order": "spins opposed in none of the Mn–Mn pairs at 3.89 Å, 1/5 of the Fe2–Fe2 pairs at 3.89 Å, none of the Fe1–Mn pairs at 3.90 Å and all of the Fe1–Fe2 pairs at 3.91 Å", "energy_meV_per_magnetic_atom": -1.1}, {"order": "spins opposed in all of the Mn–Mn pairs at 3.89 Å, 4/5 of the Fe2–Fe2 pairs at 3.89 Å, none of the Fe1–Mn pairs at 3.90 Å and none of the Fe1–Fe2 pairs at 3.91 Å", "energy_meV_per_magnetic_atom": -0.1}, {"order": "parallel spins", "energy_meV_per_magnetic_atom": 0}, {"order": "Fe opposed to Mn (spins opposed in none of the Mn–Mn pairs at 3.89 Å, none of the Fe2–Fe2 pairs at 3.89 Å, all of the Fe1–Mn pairs at 3.90 Å and none of the Fe1–Fe2 pairs at 3.91 Å)", "energy_meV_per_magnetic_atom": 25}]}, "structure": {"cell": {"a": 3.908, "c": 19.269}, "sites": [["Mn", "1a", 0, 0, 0], ["Fe", "2g", 0, 0, 0.2004], ["Fe", "2g", 0, 0, 0.4002], ["Pt", "1c", 0.5, 0.5, 0], ["Pt", "2e", 0, 0.5, 0.5], ["Pt", "2h", 0.5, 0.5, 0.2013], ["Pt", "2h", 0.5, 0.5, 0.4004], ["Pt", "4i", 0, 0.5, 0.1022], ["Pt", "4i", 0, 0.5, 0.3008]], "relaxed_in": "r²SCAN", "starting_structure": "a calculated one from the Alexandria database"}, "ground_state": {"method": "r²SCAN", "program": "dft", "energy_above_hull_meV_per_atom": 2}, "notes_on_the_results": {"notes": ["By their coarse meshes of k-points, the list's energies can be several meV off.", "Spins are opposed in all of the Fe2–Fe2 pairs at 3.85 Å and in all of the Fe1–Fe2 pairs at 3.85 Å. The spins form alternating (001) layers, 3.9 Å apart.", "This is the lowest state found from 26 collinear starts. The list's distances and energies, per Mn or Fe atom, are from rougher runs with fewer k-points, on the structure relaxed from parallel spins. With the two compared states relaxed and with the full k-points, this state lies 8.9 meV per Mn or Fe atom below parallel spins. The list leaves out further states, from +4.3 up."]}}